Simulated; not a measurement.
{"material": "PdSn on O-terminated diamond(110)", "family": "contacts to diamond", "design": {"semiconductor": "diamond", "face": "(110)", "contact": "PdSn", "termination": "O"}, "name": "PdSn on O-terminated diamond(110)", "semiconductor": "diamond", "semiconductor_face": "(110)", "contact": "PdSn", "contact_structure": "relaxed from COD 9008938", "contact_space_group": "Pnma", "spin": "none, so any magnetic order is left out", "terminating_element": "O", "segregated_element": null, "method": "Periodic cells of alternating semiconductor and contact, each with two interfaces and its own orientation of the contact, which takes the strain. The learned potential PET-MAD chose each cell's endings and arrangement. Our DFT code then relaxed all but the semiconductor's middle in r²SCAN (PAW, 480 eV). A barrier joins r²SCAN's Fermi level to the bulk's HSE06 band edges through the electrostatic potential in that middle, with spin–orbit coupling in the valence edge. It and the interface energy are means of the cell's two interfaces. The interface energy is against the bulk semiconductor and the strained contact, whose strain energy is the learned potential's, at the chemical potentials given, which are in the middle of any range that is left free, and against the pure element for any added atoms. That with no reservoir has each cell at the potentials that favour it least, of those that the two crystals allow. A relaxation has settled once its forces are under 0.12 eV/Å and the next step promises under 0.03 eV, or once they are under 0.35 eV/Å and two steps have gained under 0.03 eV.", "check_against_measurements": {"summary": "This method failed its comparison with measurements on such contacts. Against published hole barriers of 38 contacts on bare or terminated diamond, it was 0.62 eV off (root mean square), and 0.31 eV too high on average. The difference between two contacts or terminations was 0.66 eV off, which ties with the 0.67 eV of predicting none. Compounds and interface energies are unchecked. That comparison came before terminated faces were made to keep their order, and a rerun of most of those cases was no better. The calculated gap is 5.30 eV, against a measured 5.47 (as quoted by Baumann and Nemanich, Journal of Applied Physics 83, 2072, 1998). So these values are this method's, and aren't known to be a real contact's.", "properties": {}}, "notes": ["every interface is clean and at 0 K; the search lets the outer 3 to 4 Å of each crystal mix, which for a reactive metal can take up most or all of the contact, as that may be only 11 Å thick", "the search is short and can miss the lowest arrangement, and the barriers have no image lowering or band bending", "the k-mesh is shifted to leave out the zone's centre, so states at a band's very edge aren't sampled; a negative barrier means that the Fermi level lies in the band, and its size is rough", "VASP supplied the band edges' small steps from the k-mesh to the true extrema, and the spin–orbit shift", "each face has one terminating atom for each of its outer atoms, and the search favoured arrangements that keep that layer on it under the contact"], "electron_barrier_eV": 3.5, "hole_barrier_eV": 1.8, "hse06_band_gap_eV": 5.3, "interface_energy_J_per_m2": 1.6, "interface_energy_with_no_reservoir_J_per_m2": 1.77, "values_are": "means over the cells", "cells_without_a_result": 0, "barrier_standard_error_eV": 0.37, "barrier_standard_error_is": "from the 0.52 eV by which such a contact's cells usually scatter", "chemical_potentials_against_the_elements_eV": {"C": 0.0, "Pd": -0.57, "Sn": -0.57}, "cells": [{"contact_face": "(111)", "contact_strains_percent": [4.5, -2.6], "area_angstrom2": 53.8, "formula": "C156O24Pd18Sn20", "electron_barrier_eV": 3.52, "hole_barrier_eV": 1.78, "interface_energy_J_per_m2": 1.4, "rough_electron_barriers_at_the_semiconductors_upper_and_lower_faces_from_the_field_in_its_middle_eV": [3.34, 3.69], "k_mesh": [4, 4, 1], "largest_force_eV_per_angstrom": 0.315, "relaxation_settled": true, "thickest_mixed_layer_angstrom": 0.0, "contact_atoms": 38, "contact_atoms_over_3.6_angstrom_from_the_semiconductors": 31, "structure_from_the_learned_potential": {"lattice_angstrom": [[-2.518, 7.121, 0.0], [-7.553, 0.0, 0.0], [-0.693, 2.26, 33.983]], "species": ["Sn", "Pd", "Pd", "Pd", "Pd", "Pd", "Sn", "Sn", "Sn", "Sn", "O", "O", "O", "O", "O", "O", "O", "O", "O", "O", "O", "O", "C", "C", "C", "C", "C", "C", "C", "C", "C", "C", "C", "C", "C", "C", "C", "C", "C", "C", "C", "C", "C", "C", "C", "C", "C", "C", "C", "C", "C", "C", "C", "C", "C", "C", "C", "C", "C", "C", "C", "C", "C", "C", "C", "C", "C", "C", "C", "C", "C", "C", "C", "C", "C", "C", "C", "C", "C", "C", "C", "C", "C", "C", "C", "C", "C", "C", "C", "C", "C", "C", "C", "C", "C", "C", "C", "C", "C", "C", "C", "C", "C", "C", "C", "C", "C", "C", "C", "C", "C", "C", "C", "C", "C", "C", "C", "C", "C", "C", "C", "C", "C", "C", "C", "C", "C", "C", "C", "C", "C", "C", "C", "C", "C", "C", "C", "C", "C", "C", "C", "C", "C", "C", "C", "C", "C", "C", "C", "C", "C", "C", "C", "C", "C", "C", "C", "C", "C", "C", "C", "C", "C", "C", "C", "C", "C", "C", "C", "C", "C", "C", "C", "C", "C", "C", "C", "C", "O", "O", "O", "O", "O", "O", "O", "O", "O", "O", "O", "O", "Sn", "Sn", "Sn", "Sn", "Pd", "Pd", "Pd", "Pd", "Pd", "Sn", "Sn", "Sn", "Pd", "Sn", "Pd", "Pd", "Sn", "Pd", "Sn", "Sn", "Pd", "Sn", "Pd", "Pd", "Sn", "Pd", "Sn", "Sn"], "cartesian_positions_angstrom": [[-3.922, 1.848, -14.286], [-1.712, 0.147, -14.401], [-6.437, 2.076, -13.025], [-4.392, -0.407, -12.894], [-8.501, 4.326, -12.834], [-3.948, 4.104, -12.831], [-1.639, 1.803, -12.125], [-6.164, 4.265, -11.31], [-2.812, 5.15, -10.821], [-5.739, 0.722, -10.856], [-9.92, 7.02, -9.864], [-4.904, 3.574, -9.771], [-8.912, 4.576, -9.624], [-7.614, 6.582, -9.417], [-2.771, 2.682, -9.283], [-3.805, 1.656, -9.245], [-6.05, 1.78, -9.192], [-8.184, 2.245, -9.064], [-3.526, 5.362, -9.03], [-1.906, 0.46, -9.006], [-5.676, 5.828, -8.984], [-6.967, 4.081, -8.91], [-7.42, 0.129, -8.34], [-4.94, 3.731, -8.322], [-0.964, 1.132, -8.301], [-8.983, 4.268, -8.28], [-7.856, 3.312, -8.236], [-5.296, 6.918, -8.216], [-6.014, 4.72, -8.206], [-5.062, 0.033, -8.181], [-6.216, 0.952, -8.147], [-3.721, 4.479, -8.072], [-3.834, 0.866, -8.084], [-2.645, 3.469, -8.084], [-8.84, 5.318, -7.02], [-2.498, 6.256, -7.017], [-5.036, 2.702, -6.98], [-7.561, 6.195, -6.967], [-6.281, 1.815, -6.907], [-1.252, 1.763, -6.9], [-7.558, 2.671, -6.893], [-3.8, 1.759, -6.881], [-3.756, 5.37, -6.867], [-2.544, 2.616, -6.879], [-5.023, 6.246, -6.858], [-6.28, 5.348, -6.868], [-7.532, 0.006, -5.704], [-8.83, 4.438, -5.706], [-5.028, 3.581, -5.686], [-7.562, 3.573, -5.675], [-7.567, 7.105, -5.668], [-1.248, 0.875, -5.674], [-6.285, 0.895, -5.664], [-6.294, 4.442, -5.66], [-2.512, 0.01, -5.644], [-3.794, 0.872, -5.643], [-2.521, 3.542, -5.639], [-3.766, 4.462, -5.637], [-8.814, 5.331, -4.43], [-2.509, 6.225, -4.422], [-5.033, 2.669, -4.42], [-7.559, 6.218, -4.412], [-1.25, 1.776, -4.407], [-7.551, 2.672, -4.408], [-6.294, 5.334, -4.404], [-3.785, 1.774, -4.398], [-6.288, 1.782, -4.411], [-5.038, 6.23, -4.396], [-2.516, 2.657, -4.391], [-3.776, 5.342, -4.392], [-7.553, 3.561, -3.147], [-1.259, 0.89, -3.147], [-5.036, 0.0, -3.147], [-8.812, 4.451, -3.147], [-5.036, 3.561, -3.147], [-6.294, 0.89, -3.147], [-2.518, 0.0, -3.147], [-6.294, 4.451, -3.147], [-2.518, 3.561, -3.147], [-3.777, 0.89, -3.147], [0.0, 0.0, -3.147], [-3.777, 4.451, -3.147], [-6.294, 5.341, -1.888], [-7.553, 2.67, -1.888], [-3.777, 1.78, -1.888], [-7.553, 6.231, -1.888], [-3.777, 5.341, -1.888], [-5.036, 2.67, -1.888], [-1.259, 1.78, -1.888], [-5.036, 6.231, -1.888], [-8.812, 5.341, -1.888], [-2.518, 2.67, -1.888], [-6.294, 1.78, -1.888], [-2.518, 6.231, -1.888], [-2.518, 0.0, -0.629], [-6.294, 4.451, -0.629], [-2.518, 3.561, -0.629], [-3.777, 0.89, -0.629], [-7.553, 0.0, -0.629], [-3.777, 4.451, -0.629], [-7.553, 3.561, -0.629], [-1.259, 0.89, -0.629], [-5.036, 0.0, -0.629], [-8.812, 4.451, -0.629], [-5.036, 3.561, -0.629], [-6.294, 0.89, -0.629], [-1.259, 1.78, 0.629], [-5.036, 6.231, 0.629], [-8.812, 5.341, 0.629], [-2.518, 2.67, 0.629], [-6.294, 1.78, 0.629], [-2.518, 6.231, 0.629], [-6.294, 5.341, 0.629], [-7.553, 2.67, 0.629], [-3.777, 1.78, 0.629], [-7.553, 6.231, 0.629], [-3.777, 5.341, 0.629], [-5.036, 2.67, 0.629], [-7.553, 3.561, 1.888], [-1.259, 0.89, 1.888], [-5.036, 0.0, 1.888], [-8.812, 4.451, 1.888], [-5.036, 3.561, 1.888], [-6.294, 0.89, 1.888], [-2.518, 0.0, 1.888], [-6.294, 4.451, 1.888], [-2.518, 3.561, 1.888], [-3.777, 0.89, 1.888], [0.0, 0.0, 1.888], [-3.777, 4.451, 1.888], [-6.294, 5.341, 3.147], [-7.553, 2.67, 3.147], [-3.777, 1.78, 3.147], [-7.553, 6.231, 3.147], [-3.777, 5.341, 3.147], [-5.036, 2.67, 3.147], [-1.259, 1.78, 3.147], [-5.036, 6.231, 3.147], [-8.812, 5.341, 3.147], [-2.518, 2.67, 3.147], [-6.294, 1.78, 3.147], [-2.518, 6.231, 3.147], [-1.265, 0.887, 4.394], [-3.784, 4.449, 4.383], [-5.041, 3.566, 4.385], [-10.074, 7.116, 4.394], [-3.766, 0.885, 4.401], [-7.544, 7.115, 4.396], [-7.542, 3.564, 4.39], [-2.516, 3.57, 4.418], [-2.526, -0.003, 4.427], [-8.81, 4.436, 4.417], [-6.296, 0.876, 4.431], [-6.284, 4.447, 4.424], [-1.256, 1.814, 5.614], [-3.772, 1.817, 5.62], [-7.537, 2.664, 5.626], [-3.786, 5.343, 5.627], [-2.519, 6.198, 5.612], [-5.034, 2.662, 5.632], [-7.55, 6.202, 5.63], [-8.8, 5.342, 5.698], [-2.514, 2.683, 5.688], [-6.299, 1.77, 5.715], [-5.043, 6.231, 5.737], [-6.281, 5.336, 5.736], [-1.216, 0.929, 6.798], [-3.845, 0.952, 6.804], [-2.589, 7.072, 6.802], [-3.741, 4.45, 6.827], [-7.562, 3.52, 6.859], [-4.973, 3.534, 6.852], [-7.526, 7.095, 6.808], [-8.769, 4.41, 7.018], [-2.515, 3.615, 7.0], [-6.26, 4.323, 7.059], [-2.529, 0.19, 7.056], [-6.323, 0.7, 7.078], [-3.871, 5.254, 7.96], [-7.17, 6.339, 7.82], [-1.008, 1.713, 7.974], [-4.992, 2.706, 8.012], [-7.52, 2.668, 7.962], [-2.793, 6.259, 7.978], [-4.083, 1.599, 8.043], [-8.623, 4.866, 8.322], [-2.677, 3.141, 8.266], [-6.1, 4.617, 8.436], [-5.031, 7.129, 8.469], [-6.354, 0.824, 8.532], [-0.756, 0.419, 9.716], [-4.473, -0.018, 9.629], [-2.036, 4.069, 9.892], [-6.043, 3.342, 10.036], [-8.158, 2.458, 11.369], [-10.193, 6.063, 11.756], [-2.81, 0.805, 11.622], [-3.983, 3.576, 11.669], [-6.684, 3.495, 13.413], [-5.192, 5.624, 12.996], [-4.807, 1.584, 13.156], [-9.382, 4.032, 13.449], [-7.905, 6.219, 13.754], [-7.742, 0.824, 13.703], [-2.793, 0.634, 14.715], [-3.989, 3.388, 14.981], [-6.789, 3.306, 15.995], [-9.112, 4.903, 16.206], [-4.977, -0.038, 16.285], [-4.259, 5.728, 16.205], [-7.619, 0.773, 16.442], [-2.362, 2.322, 16.85], [-5.159, 2.224, 17.829], [-6.389, 5.073, 17.938], [-8.972, 4.923, 18.916], [-3.62, 6.501, 18.664], [-7.332, 1.6, 19.468], [-3.902, 0.193, 19.346]]}, "structure_relaxed_in_r2scan": {"lattice_angstrom": [[-2.518, 7.121, 0.0], [-7.553, 0.0, 0.0], [-0.397, 2.035, 34.014]], "species": ["Sn", "Pd", "Pd", "Pd", "Pd", "Pd", "Sn", "Sn", "Sn", "Sn", "O", "O", "O", "O", "O", "O", "O", "O", "O", "O", "O", "O", "C", "C", "C", "C", "C", "C", "C", "C", "C", "C", "C", "C", "C", "C", "C", "C", "C", "C", "C", "C", "C", "C", "C", "C", "C", "C", "C", "C", "C", "C", "C", "C", "C", "C", "C", "C", "C", "C", "C", "C", "C", "C", "C", "C", "C", "C", "C", "C", "C", "C", "C", "C", "C", "C", "C", "C", "C", "C", "C", "C", "C", "C", "C", "C", "C", "C", "C", "C", "C", "C", "C", "C", "C", "C", "C", "C", "C", "C", "C", "C", "C", "C", "C", "C", "C", "C", "C", "C", "C", "C", "C", "C", "C", "C", "C", "C", "C", "C", "C", "C", "C", "C", "C", "C", "C", "C", "C", "C", "C", "C", "C", "C", "C", "C", "C", "C", "C", "C", "C", "C", "C", "C", "C", "C", "C", "C", "C", "C", "C", "C", "C", "C", "C", "C", "C", "C", "C", "C", "C", "C", "C", "C", "C", "C", "C", "C", "C", "C", "C", "C", "C", "C", "C", "C", "C", "C", "O", "O", "O", "O", "O", "O", "O", "O", "O", "O", "O", "O", "Sn", "Sn", "Sn", "Sn", "Pd", "Pd", "Pd", "Pd", "Pd", "Sn", "Sn", "Sn", "Pd", "Sn", "Pd", "Pd", "Sn", "Pd", "Sn", "Sn", "Pd", "Sn", "Pd", "Pd", "Sn", "Pd", "Sn", "Sn"], "cartesian_positions_angstrom": [[-4.019, 2.029, -14.081], [-2.071, 0.098, -14.463], [-6.507, 2.239, -12.936], [-4.911, -0.243, -13.044], [-8.583, 4.24, -13.004], [-4.01, 4.6, -13.0], [-1.595, 1.652, -12.11], [-6.242, 4.355, -11.208], [-2.866, 5.138, -10.801], [-5.802, 0.77, -10.818], [-9.957, 7.039, -9.875], [-4.889, 3.599, -9.79], [-8.917, 4.548, -9.675], [-7.633, 6.602, -9.439], [-2.777, 2.669, -9.286], [-3.813, 1.67, -9.246], [-6.057, 1.802, -9.171], [-8.188, 2.238, -9.063], [-3.504, 5.363, -9.005], [-1.909, 0.46, -9.011], [-5.68, 5.827, -8.989], [-6.974, 4.104, -8.917], [-7.432, 0.136, -8.314], [-4.944, 3.729, -8.322], [-0.974, 1.13, -8.294], [-8.981, 4.26, -8.312], [-7.856, 3.312, -8.245], [-5.292, 6.919, -8.219], [-6.008, 4.721, -8.21], [-5.064, 0.04, -8.184], [-6.219, 0.953, -8.134], [-3.718, 4.464, -8.067], [-3.829, 0.865, -8.094], [-2.643, 3.459, -8.087], [-8.841, 5.312, -7.031], [-2.499, 6.25, -7.011], [-5.032, 2.696, -6.983], [-7.57, 6.198, -6.974], [-6.282, 1.816, -6.902], [-1.257, 1.76, -6.894], [-7.557, 2.675, -6.892], [-3.796, 1.757, -6.884], [-3.756, 5.356, -6.865], [-2.54, 2.615, -6.875], [-5.016, 6.242, -6.867], [-6.287, 5.352, -6.878], [-7.536, 0.008, -5.697], [-8.823, 4.447, -5.702], [-5.031, 3.577, -5.688], [-7.557, 3.573, -5.67], [-7.568, 7.103, -5.675], [-1.25, 0.876, -5.665], [-6.286, 0.902, -5.662], [-6.296, 4.452, -5.662], [-2.513, 0.008, -5.648], [-3.793, 0.877, -5.646], [-2.521, 3.55, -5.649], [-3.766, 4.463, -5.634], [-8.816, 5.34, -4.423], [-2.513, 6.23, -4.42], [-5.034, 2.673, -4.415], [-7.558, 6.225, -4.412], [-1.254, 1.778, -4.405], [-7.554, 2.674, -4.406], [-6.295, 5.339, -4.402], [-3.783, 1.775, -4.4], [-6.291, 1.783, -4.405], [-5.036, 6.233, -4.397], [-2.517, 2.666, -4.398], [-3.775, 5.342, -4.392], [-7.553, 3.561, -3.147], [-1.259, 0.89, -3.147], [-5.036, 0.0, -3.147], [-8.812, 4.451, -3.147], [-5.036, 3.561, -3.147], [-6.294, 0.89, -3.147], [-2.518, 0.0, -3.147], [-6.294, 4.451, -3.147], [-2.518, 3.561, -3.147], [-3.777, 0.89, -3.147], [0.0, 0.0, -3.147], [-3.777, 4.451, -3.147], [-6.294, 5.341, -1.888], [-7.553, 2.67, -1.888], [-3.777, 1.78, -1.888], [-7.553, 6.231, -1.888], [-3.777, 5.341, -1.888], [-5.036, 2.67, -1.888], [-1.259, 1.78, -1.888], [-5.036, 6.231, -1.888], [-8.812, 5.341, -1.888], [-2.518, 2.67, -1.888], [-6.294, 1.78, -1.888], [-2.518, 6.231, -1.888], [-2.518, 0.0, -0.629], [-6.294, 4.451, -0.629], [-2.518, 3.561, -0.629], [-3.777, 0.89, -0.629], [-7.553, 0.0, -0.629], [-3.777, 4.451, -0.629], [-7.553, 3.561, -0.629], [-1.259, 0.89, -0.629], [-5.036, 0.0, -0.629], [-8.812, 4.451, -0.629], [-5.036, 3.561, -0.629], [-6.294, 0.89, -0.629], [-1.259, 1.78, 0.629], [-5.036, 6.231, 0.629], [-8.812, 5.341, 0.629], [-2.518, 2.67, 0.629], [-6.294, 1.78, 0.629], [-2.518, 6.231, 0.629], [-6.294, 5.341, 0.629], [-7.553, 2.67, 0.629], [-3.777, 1.78, 0.629], [-7.553, 6.231, 0.629], [-3.777, 5.341, 0.629], [-5.036, 2.67, 0.629], [-7.553, 3.561, 1.888], [-1.259, 0.89, 1.888], [-5.036, 0.0, 1.888], [-8.812, 4.451, 1.888], [-5.036, 3.561, 1.888], [-6.294, 0.89, 1.888], [-2.518, 0.0, 1.888], [-6.294, 4.451, 1.888], [-2.518, 3.561, 1.888], [-3.777, 0.89, 1.888], [0.0, 0.0, 1.888], [-3.777, 4.451, 1.888], [-6.294, 5.341, 3.147], [-7.553, 2.67, 3.147], [-3.777, 1.78, 3.147], [-7.553, 6.231, 3.147], [-3.777, 5.341, 3.147], [-5.036, 2.67, 3.147], [-1.259, 1.78, 3.147], [-5.036, 6.231, 3.147], [-8.812, 5.341, 3.147], [-2.518, 2.67, 3.147], [-6.294, 1.78, 3.147], [-2.518, 6.231, 3.147], [-1.261, 0.889, 4.396], [-3.789, 4.451, 4.389], [-5.046, 3.559, 4.391], [-10.068, 7.115, 4.389], [-3.775, 0.892, 4.399], [-7.55, 7.11, 4.389], [-7.546, 3.562, 4.403], [-2.516, 3.571, 4.416], [-2.526, 0.005, 4.43], [-8.81, 4.446, 4.43], [-6.294, 0.877, 4.432], [-6.288, 4.45, 4.431], [-1.257, 1.808, 5.619], [-3.775, 1.82, 5.629], [-7.54, 2.669, 5.635], [-3.796, 5.347, 5.624], [-2.526, 6.205, 5.617], [-5.04, 2.664, 5.633], [-7.556, 6.21, 5.624], [-8.805, 5.343, 5.706], [-2.513, 2.686, 5.68], [-6.305, 1.773, 5.718], [-5.045, 6.241, 5.745], [-6.283, 5.339, 5.749], [-1.222, 0.933, 6.816], [-3.856, 0.952, 6.824], [-2.597, 7.068, 6.814], [-3.762, 4.456, 6.823], [-7.566, 3.521, 6.879], [-4.987, 3.518, 6.861], [-7.529, 7.101, 6.811], [-8.775, 4.419, 7.042], [-2.528, 3.609, 6.983], [-6.261, 4.323, 7.069], [-2.536, 0.192, 7.057], [-6.334, 0.687, 7.111], [-3.881, 5.258, 7.948], [-7.21, 6.309, 7.793], [-1.049, 1.707, 7.993], [-5.013, 2.644, 7.974], [-7.531, 2.666, 7.973], [-2.776, 6.234, 7.95], [-4.1, 1.56, 8.064], [-8.64, 4.812, 8.369], [-2.738, 3.117, 8.218], [-6.085, 4.571, 8.518], [-4.993, 7.115, 8.464], [-6.368, 0.813, 8.541], [-0.585, 0.36, 9.771], [-4.078, -0.733, 9.629], [-2.098, 3.969, 9.893], [-5.984, 3.007, 10.088], [-8.234, 2.369, 11.384], [-10.376, 5.79, 11.761], [-2.672, 0.36, 11.747], [-3.87, 3.196, 11.698], [-6.78, 3.088, 13.595], [-5.256, 5.168, 13.09], [-4.843, 1.202, 13.047], [-9.39, 3.813, 13.506], [-7.905, 5.929, 13.918], [-7.789, 0.526, 13.652], [-2.871, 0.304, 14.723], [-4.071, 3.107, 14.828], [-6.786, 3.033, 16.198], [-9.118, 4.646, 16.246], [-5.006, -0.25, 16.443], [-4.285, 5.399, 16.182], [-7.657, 0.498, 16.355], [-2.448, 2.055, 16.769], [-5.219, 2.013, 18.101], [-6.237, 4.848, 18.094], [-8.827, 4.505, 18.914], [-3.428, 6.068, 18.549], [-7.495, 1.231, 19.483], [-4.049, -0.067, 19.525]]}}, {"contact_face": "(111)", "contact_strains_percent": [4.5, -2.6], "area_angstrom2": 53.8, "formula": "C156O24Pd18Sn20", "electron_barrier_eV": 3.48, "hole_barrier_eV": 1.81, "interface_energy_J_per_m2": 1.8, "rough_electron_barriers_at_the_semiconductors_upper_and_lower_faces_from_the_field_in_its_middle_eV": [2.92, 4.05], "k_mesh": [4, 4, 1], "largest_force_eV_per_angstrom": 0.265, "relaxation_settled": true, "thickest_mixed_layer_angstrom": 0.0, "contact_atoms": 38, "contact_atoms_over_3.6_angstrom_from_the_semiconductors": 33, "structure_from_the_learned_potential": {"lattice_angstrom": [[2.518, 7.121, 0.0], [-7.553, 0.0, 0.0], [-2.273, 2.113, 34.233]], "species": ["Sn", "Pd", "Pd", "Pd", "Pd", "Pd", "Sn", "Sn", "Sn", "Sn", "O", "O", "O", "O", "O", "O", "O", "O", "O", "O", "O", "O", "C", "C", "C", "C", "C", "C", "C", "C", "C", "C", "C", "C", "C", "C", "C", "C", "C", "C", "C", "C", "C", "C", "C", "C", "C", "C", "C", "C", "C", "C", "C", "C", "C", "C", "C", "C", "C", "C", "C", "C", "C", "C", "C", "C", "C", "C", "C", "C", "C", "C", "C", "C", "C", "C", "C", "C", "C", "C", "C", "C", "C", "C", "C", "C", "C", "C", "C", "C", "C", "C", "C", "C", "C", "C", "C", "C", "C", "C", "C", "C", "C", "C", "C", "C", "C", "C", "C", "C", "C", "C", "C", "C", "C", "C", "C", "C", "C", "C", "C", "C", "C", "C", "C", "C", "C", "C", "C", "C", "C", "C", "C", "C", "C", "C", "C", "C", "C", "C", "C", "C", "C", "C", "C", "C", "C", "C", "C", "C", "C", "C", "C", "C", "C", "C", "C", "C", "C", "C", "C", "C", "C", "C", "C", "C", "C", "C", "C", "C", "C", "C", "C", "C", "C", "C", "C", "C", "O", "O", "O", "O", "O", "O", "O", "O", "O", "O", "O", "O", "Sn", "Sn", "Pd", "Sn", "Pd", "Sn", "Pd", "Pd", "Sn", "Pd", "Sn", "Sn", "Pd", "Sn", "Pd", "Pd", "Sn", "Pd", "Sn", "Sn", "Pd", "Sn", "Pd", "Pd", "Sn", "Pd", "Sn", "Sn"], "cartesian_positions_angstrom": [[-5.401, 2.535, -13.402], [-3.011, 3.942, -13.206], [-6.414, 0.295, -12.012], [0.798, 6.482, -11.772], [-3.764, 1.364, -11.705], [-5.874, 3.896, -11.272], [-0.954, 4.371, -10.995], [-4.232, 5.559, -10.05], [-5.52, 1.952, -9.586], [-2.293, 0.585, -9.556], [-5.111, 6.366, -8.412], [-3.809, 1.496, -8.429], [-1.072, 1.672, -8.43], [-1.366, 5.382, -8.308], [-2.324, 6.549, -8.214], [0.821, 4.735, -8.084], [-5.218, 3.271, -8.101], [-3.528, 4.552, -8.054], [-2.529, 3.526, -8.047], [0.008, 3.55, -8.045], [-6.308, 1.025, -7.977], [0.178, 7.029, -7.762], [-5.055, 6.047, -7.076], [-1.243, 1.916, -7.067], [-3.778, 1.834, -7.013], [-5.064, 2.66, -6.915], [-2.552, 2.711, -6.902], [-3.728, 5.291, -6.862], [0.029, 2.736, -6.861], [-1.248, 5.43, -6.846], [-6.306, 1.786, -6.861], [-2.526, 6.21, -6.838], [1.186, 5.281, -6.823], [0.024, 6.242, -6.745], [2.507, 7.109, -5.752], [-1.247, 0.896, -5.74], [-3.781, 0.896, -5.716], [-1.256, 4.421, -5.678], [-5.046, 0.038, -5.682], [-6.316, 0.884, -5.662], [-5.039, 3.552, -5.656], [-2.521, 3.551, -5.649], [-3.776, 4.426, -5.635], [0.002, 3.561, -5.625], [1.254, 4.416, -5.626], [-2.515, 0.032, -5.6], [-5.045, 6.231, -4.44], [-1.241, 1.777, -4.435], [-3.786, 1.781, -4.428], [-2.517, 6.239, -4.416], [-1.266, 5.349, -4.411], [-3.78, 5.35, -4.408], [-2.513, 2.654, -4.411], [-5.039, 2.657, -4.41], [-6.31, 1.769, -4.402], [1.262, 5.346, -4.399], [-0.004, 2.665, -4.39], [-0.002, 6.243, -4.38], [-2.518, 0.0, -3.147], [-1.259, 4.451, -3.147], [-2.518, 3.561, -3.147], [-3.777, 0.89, -3.147], [-7.553, 0.0, -3.147], [1.259, 4.451, -3.147], [0.0, 3.561, -3.147], [-1.259, 0.89, -3.147], [-5.036, 0.0, -3.147], [-3.777, 4.451, -3.147], [-5.036, 3.561, -3.147], [-6.294, 0.89, -3.147], [-1.259, 1.78, -1.888], [0.0, 6.231, -1.888], [-1.259, 5.341, -1.888], [-2.518, 2.67, -1.888], [-6.294, 1.78, -1.888], [-5.036, 6.231, -1.888], [1.259, 5.341, -1.888], [0.0, 2.67, -1.888], [-3.777, 1.78, -1.888], [-2.518, 6.231, -1.888], [-3.777, 5.341, -1.888], [-5.036, 2.67, -1.888], [0.0, 3.561, -0.629], [-1.259, 0.89, -0.629], [-2.518, 0.0, -0.629], [-1.259, 4.451, -0.629], [-5.036, 3.561, -0.629], [-6.294, 0.89, -0.629], [0.0, 0.0, -0.629], [1.259, 4.451, -0.629], [-2.518, 3.561, -0.629], [-3.777, 0.89, -0.629], [-5.036, 0.0, -0.629], [-3.777, 4.451, -0.629], [1.259, 5.341, 0.629], [0.0, 2.67, 0.629], [-1.259, 1.78, 0.629], [0.0, 6.231, 0.629], [-3.777, 5.341, 0.629], [-5.036, 2.67, 0.629], [-6.294, 1.78, 0.629], [-5.036, 6.231, 0.629], [-1.259, 5.341, 0.629], [-2.518, 2.67, 0.629], [-3.777, 1.78, 0.629], [-2.518, 6.231, 0.629], [-7.553, 0.0, 1.888], [1.259, 4.451, 1.888], [0.0, 3.561, 1.888], [-1.259, 0.89, 1.888], [-5.036, 0.0, 1.888], [-3.777, 4.451, 1.888], [-5.036, 3.561, 1.888], [-6.294, 0.89, 1.888], [-2.518, 0.0, 1.888], [-1.259, 4.451, 1.888], [-2.518, 3.561, 1.888], [-3.777, 0.89, 1.888], [-6.294, 1.78, 3.147], [-5.036, 6.231, 3.147], [1.259, 5.341, 3.147], [0.0, 2.67, 3.147], [-3.777, 1.78, 3.147], [-2.518, 6.231, 3.147], [-3.777, 5.341, 3.147], [-5.036, 2.67, 3.147], [-1.259, 1.78, 3.147], [0.0, 6.231, 3.147], [-1.259, 5.341, 3.147], [-2.518, 2.67, 3.147], [-1.263, 4.449, 4.392], [-5.037, 3.565, 4.402], [1.252, 4.454, 4.399], [0.0, 3.551, 4.41], [-2.523, 3.559, 4.407], [-1.26, 0.888, 4.407], [0.006, 0.004, 4.403], [-2.521, 0.008, 4.412], [-3.772, 4.453, 4.41], [-3.783, 0.884, 4.412], [-6.288, 0.883, 4.422], [-5.039, 0.002, 4.426], [-1.268, 5.349, 5.628], [1.247, 5.369, 5.639], [-5.047, 2.669, 5.651], [-1.281, 1.769, 5.662], [-5.026, 6.234, 5.652], [-2.535, 2.644, 5.66], [-0.019, 6.247, 5.668], [-3.767, 5.351, 5.68], [0.004, 2.636, 5.674], [-3.796, 1.764, 5.671], [-6.288, 1.76, 5.698], [-2.518, 6.234, 5.702], [-1.246, 4.427, 6.795], [1.253, 4.493, 6.861], [-5.067, 3.612, 6.86], [0.003, 3.562, 6.864], [-7.548, 0.005, 6.882], [-1.294, 0.871, 6.888], [-2.517, 3.53, 6.879], [-3.765, 4.449, 6.906], [-2.556, 0.001, 6.979], [-3.821, 0.904, 6.98], [-6.288, 0.864, 7.02], [-2.499, 7.074, 7.034], [-1.104, 5.14, 8.073], [-5.133, 2.801, 8.082], [1.251, 5.38, 8.092], [-3.96, 1.924, 8.151], [2.283, 6.469, 8.21], [-1.095, 1.544, 8.223], [0.003, 6.121, 8.239], [-0.329, 2.954, 8.236], [-3.46, 5.05, 8.296], [-2.833, 2.853, 8.3], [-6.112, 1.753, 8.397], [-2.291, 5.91, 8.421], [-0.891, 4.031, 8.94], [-4.328, 5.877, 8.972], [-0.503, 0.497, 8.986], [-2.068, 1.972, 9.064], [-3.119, 3.924, 9.092], [0.539, 2.467, 9.129], [-5.163, 3.666, 9.24], [1.295, 4.588, 9.248], [-4.124, 1.324, 9.412], [-5.559, 1.017, 9.418], [0.013, 6.622, 9.513], [-2.181, 6.119, 9.775], [0.496, 6.063, 11.435], [-2.978, 5.437, 11.516], [-5.284, 3.988, 11.923], [-6.836, 1.803, 12.118], [-0.901, 3.917, 12.368], [-3.13, 2.255, 12.416], [-1.429, 6.861, 13.241], [-4.666, 6.598, 13.317], [-5.494, 3.845, 14.497], [-0.268, 2.261, 14.714], [-1.667, 4.55, 14.848], [-1.784, -0.025, 14.986], [-3.336, 2.184, 15.159], [-5.618, 0.614, 15.278], [-3.924, 5.207, 16.176], [0.588, 4.885, 16.55], [-0.162, 2.243, 17.362], [-2.434, 0.647, 17.666], [-3.897, 2.895, 17.723], [-1.666, 5.55, 17.899], [-5.63, 0.652, 18.083], [-5.344, 6.119, 18.346], [-6.071, 3.467, 19.122], [-1.716, 3.188, 19.344], [-2.363, 0.679, 20.433], [-2.273, 6.248, 20.542], [-6.4, 1.324, 20.805], [-3.717, 3.851, 21.066]]}, "structure_relaxed_in_r2scan": {"lattice_angstrom": [[2.518, 7.121, 0.0], [-7.553, 0.0, 0.0], [-2.309, 2.308, 34.17]], "species": ["Sn", "Pd", "Pd", "Pd", "Pd", "Pd", "Sn", "Sn", "Sn", "Sn", "O", "O", "O", "O", "O", "O", "O", "O", "O", "O", "O", "O", "C", "C", "C", "C", "C", "C", "C", "C", "C", "C", "C", "C", "C", "C", "C", "C", "C", "C", "C", "C", "C", "C", "C", "C", "C", "C", "C", "C", "C", "C", "C", "C", "C", "C", "C", "C", "C", "C", "C", "C", "C", "C", "C", "C", "C", "C", "C", "C", "C", "C", "C", "C", "C", "C", "C", "C", "C", "C", "C", "C", "C", "C", "C", "C", "C", "C", "C", "C", "C", "C", "C", "C", "C", "C", "C", "C", "C", "C", "C", "C", "C", "C", "C", "C", "C", "C", "C", "C", "C", "C", "C", "C", "C", "C", "C", "C", "C", "C", "C", "C", "C", "C", "C", "C", "C", "C", "C", "C", "C", "C", "C", "C", "C", "C", "C", "C", "C", "C", "C", "C", "C", "C", "C", "C", "C", "C", "C", "C", "C", "C", "C", "C", "C", "C", "C", "C", "C", "C", "C", "C", "C", "C", "C", "C", "C", "C", "C", "C", "C", "C", "C", "C", "C", "C", "C", "C", "O", "O", "O", "O", "O", "O", "O", "O", "O", "O", "O", "O", "Sn", "Sn", "Pd", "Sn", "Pd", "Sn", "Pd", "Pd", "Sn", "Pd", "Sn", "Sn", "Pd", "Sn", "Pd", "Pd", "Sn", "Pd", "Sn", "Sn", "Pd", "Sn", "Pd", "Pd", "Sn", "Pd", "Sn", "Sn"], "cartesian_positions_angstrom": [[-5.356, 2.425, -13.402], [-2.958, 3.789, -13.256], [-6.522, 0.342, -11.98], [0.778, 6.346, -11.745], [-3.769, 1.207, -11.693], [-5.932, 3.772, -11.275], [-1.064, 4.248, -10.907], [-4.267, 5.462, -10.04], [-5.492, 1.878, -9.55], [-2.244, 0.518, -9.517], [-5.124, 6.369, -8.436], [-3.772, 1.479, -8.418], [-1.068, 1.686, -8.439], [-1.376, 5.386, -8.336], [-2.337, 6.52, -8.236], [0.847, 4.735, -8.085], [-5.233, 3.24, -8.126], [-3.538, 4.532, -8.023], [-2.513, 3.537, -8.029], [-0.014, 3.58, -8.014], [-6.319, 1.001, -7.95], [0.186, 7.042, -7.722], [-5.051, 6.058, -7.079], [-1.237, 1.922, -7.066], [-3.771, 1.832, -7.016], [-5.062, 2.657, -6.92], [-2.546, 2.717, -6.899], [-3.724, 5.292, -6.857], [0.032, 2.74, -6.859], [-1.246, 5.43, -6.85], [-6.304, 1.798, -6.858], [-2.52, 6.214, -6.842], [1.193, 5.282, -6.828], [0.032, 6.23, -6.729], [2.513, 7.116, -5.756], [-1.248, 0.899, -5.737], [-3.773, 0.894, -5.714], [-1.256, 4.43, -5.675], [-5.049, 0.045, -5.682], [-6.316, 0.892, -5.658], [-5.033, 3.553, -5.657], [-2.517, 3.557, -5.637], [-3.775, 4.431, -5.627], [-0.0, 3.563, -5.618], [1.26, 4.415, -5.627], [-2.511, 0.03, -5.592], [-5.041, 6.23, -4.436], [-1.247, 1.779, -4.427], [-3.779, 1.785, -4.426], [-2.518, 6.242, -4.415], [-1.26, 5.353, -4.411], [-3.778, 5.348, -4.404], [-2.512, 2.664, -4.405], [-5.036, 2.663, -4.409], [-6.303, 1.773, -4.397], [1.261, 5.343, -4.396], [-0.003, 2.666, -4.389], [0.003, 6.247, -4.374], [-2.518, 0.0, -3.147], [-1.259, 4.451, -3.147], [-2.518, 3.561, -3.147], [-3.777, 0.89, -3.147], [-7.553, 0.0, -3.147], [1.259, 4.451, -3.147], [0.0, 3.561, -3.147], [-1.259, 0.89, -3.147], [-5.036, 0.0, -3.147], [-3.777, 4.451, -3.147], [-5.036, 3.561, -3.147], [-6.294, 0.89, -3.147], [-1.259, 1.78, -1.888], [0.0, 6.231, -1.888], [-1.259, 5.341, -1.888], [-2.518, 2.67, -1.888], [-6.294, 1.78, -1.888], [-5.036, 6.231, -1.888], [1.259, 5.341, -1.888], [0.0, 2.67, -1.888], [-3.777, 1.78, -1.888], [-2.518, 6.231, -1.888], [-3.777, 5.341, -1.888], [-5.036, 2.67, -1.888], [0.0, 3.561, -0.629], [-1.259, 0.89, -0.629], [-2.518, 0.0, -0.629], [-1.259, 4.451, -0.629], [-5.036, 3.561, -0.629], [-6.294, 0.89, -0.629], [0.0, 0.0, -0.629], [1.259, 4.451, -0.629], [-2.518, 3.561, -0.629], [-3.777, 0.89, -0.629], [-5.036, 0.0, -0.629], [-3.777, 4.451, -0.629], [1.259, 5.341, 0.629], [0.0, 2.67, 0.629], [-1.259, 1.78, 0.629], [0.0, 6.231, 0.629], [-3.777, 5.341, 0.629], [-5.036, 2.67, 0.629], [-6.294, 1.78, 0.629], [-5.036, 6.231, 0.629], [-1.259, 5.341, 0.629], [-2.518, 2.67, 0.629], [-3.777, 1.78, 0.629], [-2.518, 6.231, 0.629], [-7.553, 0.0, 1.888], [1.259, 4.451, 1.888], [0.0, 3.561, 1.888], [-1.259, 0.89, 1.888], [-5.036, 0.0, 1.888], [-3.777, 4.451, 1.888], [-5.036, 3.561, 1.888], [-6.294, 0.89, 1.888], [-2.518, 0.0, 1.888], [-1.259, 4.451, 1.888], [-2.518, 3.561, 1.888], [-3.777, 0.89, 1.888], [-6.294, 1.78, 3.147], [-5.036, 6.231, 3.147], [1.259, 5.341, 3.147], [0.0, 2.67, 3.147], [-3.777, 1.78, 3.147], [-2.518, 6.231, 3.147], [-3.777, 5.341, 3.147], [-5.036, 2.67, 3.147], [-1.259, 1.78, 3.147], [0.0, 6.231, 3.147], [-1.259, 5.341, 3.147], [-2.518, 2.67, 3.147], [-1.261, 4.449, 4.391], [-5.036, 3.562, 4.399], [1.257, 4.456, 4.397], [0.004, 3.555, 4.403], [-2.521, 3.557, 4.403], [-1.259, 0.888, 4.404], [0.006, 0.0, 4.403], [-2.524, 0.005, 4.412], [-3.773, 4.452, 4.41], [-3.783, 0.89, 4.412], [-6.289, 0.885, 4.418], [-5.036, 0.0, 4.422], [-1.263, 5.343, 5.633], [1.254, 5.365, 5.642], [-5.04, 2.673, 5.65], [-1.268, 1.771, 5.664], [-5.025, 6.236, 5.654], [-2.525, 2.646, 5.66], [-0.017, 6.242, 5.673], [-3.766, 5.352, 5.679], [0.012, 2.646, 5.668], [-3.789, 1.77, 5.674], [-6.283, 1.767, 5.695], [-2.513, 6.232, 5.703], [-1.238, 4.427, 6.814], [1.264, 4.488, 6.864], [-5.062, 3.607, 6.858], [0.015, 3.567, 6.866], [-7.545, 0.006, 6.887], [-1.289, 0.869, 6.896], [-2.509, 3.528, 6.887], [-3.762, 4.446, 6.91], [-2.547, -0.001, 6.985], [-3.811, 0.905, 6.983], [-6.29, 0.871, 7.008], [-2.498, 7.086, 7.034], [-1.099, 5.131, 8.101], [-5.124, 2.8, 8.086], [1.261, 5.373, 8.105], [-3.94, 1.927, 8.161], [2.294, 6.466, 8.212], [-1.086, 1.545, 8.232], [0.008, 6.114, 8.264], [-0.318, 2.946, 8.235], [-3.464, 5.046, 8.304], [-2.821, 2.858, 8.307], [-6.103, 1.751, 8.38], [-2.288, 5.887, 8.459], [-0.887, 4.0, 8.954], [-4.324, 5.874, 8.985], [-0.479, 0.51, 8.978], [-2.054, 1.984, 9.07], [-3.121, 3.922, 9.111], [0.557, 2.455, 9.127], [-5.149, 3.652, 9.254], [1.314, 4.576, 9.26], [-4.124, 1.312, 9.407], [-5.542, 1.006, 9.392], [0.026, 6.62, 9.529], [-2.195, 6.082, 9.801], [0.457, 6.147, 11.504], [-3.047, 5.476, 11.573], [-5.377, 4.09, 11.956], [-6.892, 1.884, 12.077], [-0.973, 3.961, 12.348], [-3.212, 2.285, 12.324], [-1.454, 6.893, 13.254], [-4.77, 6.685, 13.282], [-5.544, 3.813, 14.52], [-0.3, 2.274, 14.733], [-1.646, 4.577, 14.833], [-1.848, 0.03, 14.996], [-3.317, 2.28, 15.113], [-5.649, 0.667, 15.231], [-3.919, 5.206, 16.127], [0.57, 4.94, 16.559], [-0.22, 2.282, 17.384], [-2.486, 0.635, 17.695], [-3.916, 2.906, 17.692], [-1.724, 5.578, 17.898], [-5.653, 0.706, 18.037], [-5.332, 6.161, 18.274], [-6.082, 3.467, 19.116], [-1.789, 3.244, 19.344], [-2.36, 0.716, 20.462], [-2.26, 6.373, 20.507], [-6.481, 1.361, 20.816], [-3.685, 3.958, 21.143]]}}], "notes_on_the_results": {"notes": ["the search could add or remove atoms at the chemical potentials given, as if from a reservoir, and the interface energy includes what that gained; had the two crystals been their only source, with pure elements left over, the same cells would give 1.77 J/m², or less if those elements reacted in turn"]}, "run_times": ["structure search with the learned potential PET-MAD, 2 runs (218 atoms): 1,332 to 1,705 s each on 16 vCPUs (AMD EPYC, Intel Xeon).", "r²SCAN relaxation in our DFT code, 2 runs (218 atoms): 465 to 598 s each on 16 vCPUs (AMD EPYC).", "r²SCAN single point in our DFT code, 2 runs (218 atoms): 805 to 1,290 s each on 16 vCPUs (AMD EPYC, Intel Xeon)."]}